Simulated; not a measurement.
{"property": "core-level binding energies and their shifts (XPS)", "surface": "bare zinc-blende ZnS(110)", "species": "EtOH (ethanol), adsorbed whole. Its O is bonded to 1 Zn of the surface. It donates 1 hydrogen bond.", "structure_from": "r²SCAN+rVV10 in our DFT code relaxed it, after a search with a learned potential. It's the lowest structure found in which the adsorbate stays whole, and its reactions, which may lead lower, weren't searched for. In that functional it lies at -1.09 eV from the clean slab and the free adsorbate.", "series": ["Core levels after adsorption of water and the alcohols, ROH, on bare zinc-blende ZnS(110), changing the group R", "Core levels after adsorption of EtOH on the bare (110) faces of zinc-blende semiconductors, changing the compound"], "slab": "The slab was cut from the bulk crystal, with 5 atomic layers and a bare, relaxed back. The lowest 2 are held. Here its cell has 30 Zn, 30 S, 2 C, O and 6 H in all, on 1.22 nm², which makes 0.82 of the added species per nm².", "definition": "A binding energy is the energy that takes one electron out of that atom's core shell, with the other electrons relaxed and the nuclei held, as in the main line of an X-ray photoelectron spectrum (XPS). It counts from the clean face's vacuum level, with the substrate's own lines held where they are on the clean face, as spectra are aligned in practice. A measured spectrum counts from the sample's Fermi level, and so lies several eV lower, so it's the distances between the lines here, the substrate's included, that compare with one. A shift is this line less the other, so that a positive one is a higher binding energy. Its initial-state part is the change in the depth of the shell's Kohn–Sham level without a hole, and its final-state part is the rest, which is negative where the hole is better screened. Satellites, multiplets and vibrations are left out.", "method": "Plane-wave PAW DFT in VASP 6.6.1, in r²SCAN, HSE06 and PBEsol, all on that one structure, with a cutoff of 450 eV, real-space projectors, Gaussian smearing of 0.05 eV, a shifted 2×2 mesh, and the Coulomb kernel cut off across the vacuum. The PAW files are Zn, S_GW, C, O and H. Each energy is the difference of two self-consistent total energies, with and without the hole (ΔSCF). The hole is spherical and has no spin, and the rest of the core is frozen. The runs have no spin. The electron leaves the slab. Our own classical correction turns the thin slab, with a hole in every cell, into a thick solid with one hole. It treats the hole as a charge in a layered dielectric (after Komsa and Pasquarello, Phys. Rev. Lett. 110, 095505, 2013), whose permittivity is the slab's own answer to a field in r²SCAN. With a hole the bands' fillings are held, with few or no empty bands, so VASP's warnings of too few bands and of their order are expected. The energy is minimised until a step gains under 3 meV, or for at most 16 steps (twice, if those still gain over 30), in PBEsol from the ground state's orbitals, and then in each other functional from the last one's. That aims at the state which grows out of the ground state, though where the hole pulls an empty level down, electrons can drift into it. HSE06 took one point of that mesh, plus r²SCAN's change from there to the whole mesh. Charges are Bader's, from critic2, and count the hole's own. They're only a rough guide to a shift, since a hole makes its atom's basin swell, and the border between two atoms of one element moves easily. So a species' gain of Bader electrons overstates what the hole draws from the slab, most of all where its atom is bonded to the surface. A bond here is a distance within about 0.4 Å of the sum of two covalent radii.", "scale": "The calculation gives only differences, so each functional is made to match one measured line of each element, which no shift depends on: O 1s at 539.9 eV in H2O gas (as given by Ozaki et al., 2016); C 1s at 290.84 eV in CH4 gas (as given by Wang and Chong, 2025); Zn 2p3/2 at 1021.8 eV from the Fermi level in zinc (as given by the X-Ray Data Booklet), with HSE06 made to match r²SCAN on ZnMe2 gas instead; S 2p3/2 at 170.2 eV in H2S gas (as given by Jolly, 1980). ", "known_errors": "Our lab check was on bare and ended faces of Si, Ge, diamond and SiC, small organic molecules on Si and Ge, and bare III–V faces. r²SCAN missed 31 measured shifts between two lines of one element in one sample by 0.12 eV on average, or 25% of their mean size (HSE06 by 0.12 eV and PBEsol by 0.14 eV), and by 0.6 at most, and had the right sign in 24 of the 25 of 0.2 eV or more. It missed 6 distances between lines of unlike elements by 0.17 eV on average, or 0.06% (HSE06 by 0.16 eV and PBEsol by 0.24 eV), and by 0.3 at most. In a change of those from one species or surface to another it missed by 0.23 eV, or 25% of the changes' mean size. That met our own marks. It had no case like this one, with such a species on this sort of substrate, so these values' errors may be larger. The scale of Zn is set in a metallic crystal, and carries over to other materials less well. On such scales r²SCAN's binding energies of gases were off from measurements by -0.1 to +0.1 eV for Sn, -1.2 to -0.3 eV for Ti, -1.1 to -0.3 eV for Cr, +0.3 to +0.4 eV for Fe and +0.2 to +0.9 eV for Co (at most 0.3%), and no other element was tested. A distance between such a line and another element's has that error too, and shifts between like compounds should be surer. On the molecules by which we chose the PAW files, r²SCAN's shifts differed on average from those of all-electron PySCF, whose whole core relaxes, by 0.03 eV for O (2%; 8 molecules; 0.05 eV in the final-state part alone), 0.05 eV for C (1%; 10 molecules; 0.03 eV in the final-state part alone), 0.14 eV for Zn (6%; 3 molecules; 0.29 eV in the final-state part alone) and 0.29 eV for S (6%; 6 molecules; 0.05 eV in the final-state part alone). In tests on a few insulators and semiconductors, a line moved by 0.03 eV on average and 0.16 at most with the holes twice as far apart, at the same coverage (21 holes, in PBEsol); by 0.03 eV on average and 0.10 at most with a thicker slab (9 holes, in PBEsol); by 0.01 eV on average and 0.08 at most with a finer k-mesh (15 holes, in PBEsol); by 0.03 eV on average and 0.13 at most with a cutoff of 600 eV and exact projectors (9 holes, in r²SCAN). Between our thin slabs of one compound, the distance of the substrate's own lines from each other varies by up to about 0.4 eV (0.7 in SrTiO₃). No shift of a surface species from a free molecule was checked against measurements, and such a one also has the error of the face's vacuum level. The lines are for this coverage, and include the field of the species in the other cells. In three PBEsol tests outside metals, a quarter of the coverage moved a line by 0.14 to 0.37 eV, or 14 to 27% of the species' change to the vacuum level. A line also depends on its structure: bonds 0.02 Å shorter moved one molecule's Hf 4f by 0.22 eV.", "substrate": {"about": "Its own lines are of a hole on one atom near the clean slab's middle, which is only 4 Å under its outermost atoms, moved by their initial-state shifts to the mean of that element's atoms there.", "binding_energy_eV": {"Zn 2p3/2": {"r²SCAN": 1027.33, "HSE06": 1027.37, "PBEsol": 1027.2}, "S 2p3/2": {"r²SCAN": 167.08, "HSE06": 167.06, "PBEsol": 167.17}}, "electronic_permittivity_in_the_slab's_middle_in_r²SCAN": 5.5, "change_of_the_vacuum_level_from_the_clean_face's_in_r²SCAN_eV": -0.6}, "lines": [{"line": "O 1s", "atom": "O1", "which_is": "O in EtOH, bonded to H and C, and to Zn of the surface", "atoms_like_it_with_itself": 1, "bond_lengths_ang": {"H": [0.97], "C": [1.45], "surface Zn": [2.08]}, "hydrogen_bonds": ["donated to S, 2.56 Å from the H"], "height_over_the_clean_face's_outermost_heavy_atom_ang": 1.3, "binding_energy_eV": {"r²SCAN": 538.68, "HSE06": 538.66, "PBEsol": 538.65}, "shifts": [{"from": "free EtOH's O bonded to H and C", "eV": {"r²SCAN": -0.09, "HSE06": -0.1, "PBEsol": -0.19}, "initial-state_part_in_r²SCAN_eV": 2.04, "final-state_part_in_r²SCAN_eV": -2.13}], "in_r²SCAN": {"bader_charge_without_and_with_the_hole_e": [-1.23, -0.79], "species'_gain_of_bader_electrons_with_the_hole": 0.19, "correction_for_the_hole's_images_already_included_eV": 2.66}}, {"line": "C 1s", "atom": "C2", "which_is": "C in EtOH, bonded to 2 H, O and C", "atoms_like_it_with_itself": 1, "bond_lengths_ang": {"H": [1.09, 1.09], "O": [1.45], "C": [1.51]}, "height_over_the_clean_face's_outermost_heavy_atom_ang": 2.3, "binding_energy_eV": {"r²SCAN": 292.03, "HSE06": 292.08, "PBEsol": 291.95}, "shifts": [{"from": "free EtOH's C bonded to 2 H, O and C", "eV": {"r²SCAN": -0.31, "HSE06": -0.3, "PBEsol": -0.41}, "initial-state_part_in_r²SCAN_eV": 1.17, "final-state_part_in_r²SCAN_eV": -1.48}], "in_r²SCAN": {"bader_charge_without_and_with_the_hole_e": [0.4, -0.6], "species'_gain_of_bader_electrons_with_the_hole": 0.13, "correction_for_the_hole's_images_already_included_eV": 2.81}}, {"line": "C 1s", "atom": "C3", "which_is": "C in EtOH, bonded to 3 H and C", "atoms_like_it_with_itself": 1, "bond_lengths_ang": {"H": [1.09, 1.09, 1.09], "C": [1.51]}, "height_over_the_clean_face's_outermost_heavy_atom_ang": 3.3, "binding_energy_eV": {"r²SCAN": 290.65, "HSE06": 290.65, "PBEsol": 290.6}, "shifts": [{"from": "free EtOH's C bonded to 3 H and C", "eV": {"r²SCAN": -0.09, "HSE06": -0.1, "PBEsol": -0.17}, "initial-state_part_in_r²SCAN_eV": 1.08, "final-state_part_in_r²SCAN_eV": -1.17}], "in_r²SCAN": {"bader_charge_without_and_with_the_hole_e": [0.05, -1.14], "species'_gain_of_bader_electrons_with_the_hole": 0.1, "correction_for_the_hole's_images_already_included_eV": 3.03}}, {"line": "Zn 2p3/2", "atom": "Zn4", "which_is": "surface Zn bonded to 3 S, and to O of the species", "atoms_like_it_with_itself": 1, "bond_lengths_ang": {"S": [2.29, 2.29, 2.33], "species O": [2.08]}, "height_over_the_clean_face's_outermost_heavy_atom_ang": -0.3, "binding_energy_eV": {"r²SCAN": 1027.12, "HSE06": 1027.16, "PBEsol": 1027.03}, "shifts": [{"from": "the substrate's own line", "eV": {"r²SCAN": -0.21, "HSE06": -0.2, "PBEsol": -0.18}, "initial-state_part_in_r²SCAN_eV": -0.58, "final-state_part_in_r²SCAN_eV": 0.37}], "in_r²SCAN": {"bader_charge_without_and_with_the_hole_e": [1.01, 1.52], "correction_for_the_hole's_images_already_included_eV": 2.35}}], "agreement_of_the_functionals": {"shifts_whose_sign_they_agree_on": 2, "shifts_whose_sign_they_disagree_on": 0, "other_shifts_within_0.1_eV_of_zero_in_one_or_more": 2, "their_mean_span": "0.08 eV, or 45% of the shifts' mean size"}, "clean_face's_top_atoms'_binding_energies_in_r²SCAN_eV": ["Zn bonded to 3 S, 0.5 Å deep: 1027.67", "Zn bonded to 4 S, 2.0 Å deep: 1027.29"], "structure": {"about": "In Å, with z along the outward normal. The atoms with lines are numbered, and the rest of the species and the slab's nearest atoms follow.", "cell_ang": [[11.391, 0.0, 0.0], [0.0, 10.739, 0.0], [0.0, 0.0, 22.0]], "atoms": ["O1 0.00 0.00 0.00", "C2 -1.07 0.13 0.97", "C3 -0.69 1.13 2.03", "Zn4 -0.13 -1.35 -1.57", "H -0.54 2.12 1.59", "H 0.22 0.83 2.55", "H -1.49 1.21 2.77", "H -1.20 -0.87 1.38", "H -1.98 0.43 0.46", "H 0.31 0.88 -0.27", "S -2.04 -2.59 -1.28", "S 1.75 -2.63 -1.30", "S -0.16 0.15 -3.34", "S 1.71 2.75 -1.31", "S -2.06 2.77 -1.32", "Zn 1.72 1.51 -3.29", "Zn -0.17 3.86 -1.89", "Zn 1.74 -3.81 -3.25", "Zn -2.04 -3.80 -3.23"]}, "run_times": ["the ground state of a slab in VASP, in PBEsol and then r²SCAN, with its answer to a field (69 atoms): 864 s on 16 vCPUs (AMD EPYC).", "the ground state of a slab in VASP, in PBEsol and then r²SCAN and then HSE06 (69 atoms): 993 s on 16 vCPUs (Intel Xeon).", "a core hole of a slab in VASP, in PBEsol and then r²SCAN, 4 runs (69 atoms): 270 to 380 s each on 16 vCPUs (AMD EPYC, Intel Xeon).", "a core hole of a slab in VASP, in PBEsol and then r²SCAN and then HSE06, 4 runs (69 atoms): 656 to 955 s each on 16 vCPUs (AMD EPYC, Intel Xeon)."]}